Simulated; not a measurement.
{"formula": "Cu2HgSiTe2Se2", "space_group": "Fmm2", "property": "surface energy and band edges", "of": {"face": "(1 1 3)", "terminations": ["Te, with Cu at 0.34 Å beneath it as cut", "Si, with Se at 0.45 Å beneath it as cut"]}, "method": {"name": "r²SCAN+rVV10 on a slab", "program": "dft"}, "notes": ["The slab's two sides differ, so its energy and stress are their means, and any pair of numbers is in the order of the terminations.", "The slab is bare and stoichiometric. A learned potential (PET-OMat) chose its cut.", "The values leave out spin–orbit coupling.", "The remaining notes are on the crystal's structure and ground state.", "r²SCAN+rVV10 puts Cu's and Ag's filled d levels too high, so such a compound's gap is typically 0.6 to 1.1 eV too narrow, and can close.", "With spin–orbit coupling a gap in r²SCAN+rVV10 is usually too narrow, so it needn't be nearer the real one than the gap without."], "caution": "Some of these results are doubtful; see the notes after them.", "structure": {"cell": {"a": 8.385, "b": 8.45, "c": 11.228}, "sites": [["Cu", "8b", 0.25, 0.25, 0], ["Hg", "4a", 0, 0, 0.2388], ["Si", "4a", 0, 0, 0.7257], ["Te", "8c", 0, 0.2257, 0.873], ["Se", "8d", 0.2225, 0, 0.6039]], "relaxed_in": "r²SCAN+rVV10", "starting_structure": "a calculated one from the Open Quantum Materials Database", "slab": {"atoms": 48, "thickness_A": 19.0, "surface_cell": {"a": 5.95, "b": 10.94, "gamma": 105.4}}}, "values": {"mean_surface_energy_J_per_m2": null, "ionisation_energy_eV": null, "electron_affinity_eV": null}, "ground_state": {"method": "r²SCAN+rVV10", "program": "dft", "energy_above_hull_meV_per_atom": 37, "magnetic_order": "none"}, "notes_on_the_results": {"notes": ["As cut, the slab seems to have an electric field inside, from a polar cut or from charge that passes between its sides, and it wasn't relaxed. Another termination of this face needn't have one. Such a field tilts a slab's levels, and makes its energy depend on its thickness. So its figures are unreliable, and none is given as a value.", "The cut breaks 3.2 Si–Te (2.52 Å), 1.6 Cu–Se (2.42 Å), 1.6 Cu–Te (2.54 Å), 1.6 Hg–Se (2.78 Å) and 1.6 Hg–Te (2.76 Å) bonds per nm², for the two new faces together."], "on_the_method": {"known_error": "None applies, since it gives no value."}}, "run_times": {"this_property": ["The learned potential PET-OMat, first guess at the structure, which DFT may not use (8 atoms): 8 s on 4 vCPUs (AMD EPYC).", "The learned potential PET-OMat, screening and relaxations of candidate slabs, 4 runs (at most 128 atoms): from 68 s (1 face) to 5.2 min (13 faces) on 16 vCPUs (AMD EPYC), summing to 10 min.", "r²SCAN+rVV10 single point, 26 runs: from 17 s (32 atoms, 6 k-points, cell with vacuum) to 4.1 min (64 atoms, 40 k-points, cell with vacuum) on 16 vCPUs (AMD EPYC), summing to 30 min.", "r²SCAN+rVV10 single point, 5 runs: from 14 s (8 atoms, 150 k-points) to 47 s (24 atoms, 9 k-points, cell with vacuum) on 4 vCPUs (AMD EPYC), summing to 2.3 min.", "r²SCAN+rVV10 relaxation in a fixed cell, 6 runs (cell with vacuum): from 49 s (24 atoms, 16 k-points, 7 steps) to 3.1 min (64 atoms, 12 k-points, 6 steps) on 16 vCPUs (AMD EPYC), summing to 11 min.", "r²SCAN+rVV10 single point with band energies, 3 runs (cell with vacuum): from 81 s (40 atoms, 16 k-points, bands at 20 k-points) to 3.9 min (64 atoms, 12 k-points, bands at 17 k-points) on 16 vCPUs (AMD EPYC), summing to 7.6 min.", "r²SCAN+rVV10 single point with band energies, 2 runs (8 atoms, bands at 1 k-point): 9 s (75 k-points) and 10 s (5×5×5 k-mesh) on 4 vCPUs (AMD EPYC).", "HSE06 single point with band energies (8 atoms, 75 k-points, bands at 1 k-point): 24 s on 16 vCPUs (AMD EPYC).", "HSE06 single point (8 atoms, 75 k-points): 37 s on 16 vCPUs (AMD EPYC).", "HSE06 single point with band energies (8 atoms, 75 k-points, bands at 4 k-points): 34 s on 16 vCPUs (AMD EPYC).", "HSE06 single point, 3 runs (cell with vacuum): from 90 s (24 atoms, 9 k-points) to 4.8 min (48 atoms, 6 k-points) on 16 vCPUs (AMD EPYC), summing to 8.1 min.", "Together these used 18 vCPU-hours.", "These runs were for 7 cuts of its faces together."]}}